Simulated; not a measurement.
{"series": "The A step (close-packed, with a square microfacet) between (111) terraces, on the (112) faces of fcc crystals", "what_changes": "the crystal", "about": "These values are gathered from the members' own records, and the series may have further members that aren't given here. A pair of members is compared in the methods that have both. The methods disagree on it if two put it in opposite orders, each by more than any stated margin, and it's otherwise too close to tell if one is within that margin. Signs are counted likewise. A percentage is null where the mean size is within the margin. Agreement between methods doesn't show that they're right.", "quantities": [{"quantity": "the step's energy, in meV/Å", "methods_and_checks": [{"for": ["Al"], "about": "Single points in VASP on PBEsol's structures, each stretched to the method's own bulk lattice, at 0 K and with no reconstruction. The slabs are about 24 Å thick, with 0.6 eV of smearing. The k-mesh is about 1.4 times as dense each way as our usual one. The method missed our check against 13 measured step energies: r²SCAN+rVV10 was within 20% on Cu, Ag, Pt and Pb, but far off on TiN(111) and Nb(110). Its dipoles were 28% and 76% under two measured ones."}, {"for": ["Cu", "Ir", "Ni", "Pt", "Rh"], "about": "Single points in VASP on PBEsol's structures, each stretched to the method's own bulk lattice, at 0 K and with no reconstruction. The slabs are about 18 Å thick, with 0.3 eV of smearing. The method missed our check against 13 measured step energies: r²SCAN+rVV10 was within 20% on Cu, Ag, Pt and Pb, but far off on TiN(111) and Nb(110). Its dipoles were 28% and 76% under two measured ones."}, {"for": ["fcc Co"], "about": "Single points in VASP on PBEsol's structures, each stretched to the method's own bulk lattice, at 0 K and with no reconstruction. The slabs are about 18 Å thick, with 0.3 eV of smearing. The method missed our check against 13 measured step energies: r²SCAN+rVV10 was within 20% on Cu, Ag, Pt and Pb, but far off on TiN(111) and Nb(110). Its dipoles were 28% and 76% under two measured ones. For cobalt, r²SCAN+rVV10 may be unreliable. Unlike PBEsol, RPBE and the LDA, it puts the fcc crystal below the hcp one in our runs, and its energies of steps on fcc Co(100) are 53 to 71% above PBEsol's."}], "members": [{"member": "Al", "r²SCAN+rVV10": 94.3, "PBEsol": 85.9, "RPBE": 69.9, "LDA": 84.2}, {"member": "Cu", "r²SCAN+rVV10": 129.0, "PBEsol": 124.0, "RPBE": 91.2, "LDA": 133.8}, {"member": "Ir", "r²SCAN+rVV10": 272.8, "PBEsol": 272.2, "RPBE": 221.5, "LDA": 280.9}, {"member": "Ni", "r²SCAN+rVV10": 193.5, "PBEsol": 183.5, "RPBE": 144.6, "LDA": 195.2}, {"member": "Pt", "r²SCAN+rVV10": 138.9, "PBEsol": 145.1, "RPBE": 101.8, "LDA": 154.5}, {"member": "Rh", "r²SCAN+rVV10": 212.5, "PBEsol": 215.1, "RPBE": 167.1, "LDA": 227.7}, {"member": "fcc Co", "r²SCAN+rVV10": 170.1, "PBEsol": 213.6, "RPBE": 167.2, "LDA": 230.7}], "agreement": {"margin": 3.0, "all methods": {"on_each_member's_sign": {"agree": 7, "disagree": 0}, "on_each_pair's_order": {"agree": 19, "disagree": 1, "too_close_to_tell": 1}}, "PBEsol against r²SCAN+rVV10": {"on_each_member's_sign": {"agree": 7, "disagree": 0}, "on_each_pair's_order": {"agree": 19, "disagree": 1, "too_close_to_tell": 1}, "mean_difference": 4.04, "mean_absolute_difference_as_percent_of_the_mean_size": 6.3, "mean_absolute_difference_in_changes_between_members_as_percent_of_their_mean_size": 26.1}, "RPBE against r²SCAN+rVV10": {"on_each_member's_sign": {"agree": 7, "disagree": 0}, "on_each_pair's_order": {"agree": 19, "disagree": 1, "too_close_to_tell": 1}, "mean_difference": -35.4, "mean_absolute_difference_as_percent_of_the_mean_size": 20.5, "mean_absolute_difference_in_changes_between_members_as_percent_of_their_mean_size": 26.7}, "LDA against r²SCAN+rVV10": {"on_each_member's_sign": {"agree": 7, "disagree": 0}, "on_each_pair's_order": {"agree": 19, "disagree": 1, "too_close_to_tell": 1}, "mean_difference": 13.7, "mean_absolute_difference_as_percent_of_the_mean_size": 9.6, "mean_absolute_difference_in_changes_between_members_as_percent_of_their_mean_size": 33.1}}}, {"quantity": "the step's dipole, in debye for each period", "methods_and_checks": [{"for": ["Al"], "about": "Single points in VASP on PBEsol's structures, each stretched to the method's own bulk lattice, at 0 K and with no reconstruction. The slabs are about 24 Å thick, with 0.6 eV of smearing. The k-mesh is about 1.4 times as dense each way as our usual one. The method missed our check against 13 measured step energies: r²SCAN+rVV10 was within 20% on Cu, Ag, Pt and Pb, but far off on TiN(111) and Nb(110). Its dipoles were 28% and 76% under two measured ones."}, {"for": ["Cu", "Ir", "Ni", "Pt", "Rh"], "about": "Single points in VASP on PBEsol's structures, each stretched to the method's own bulk lattice, at 0 K and with no reconstruction. The slabs are about 18 Å thick, with 0.3 eV of smearing. The method missed our check against 13 measured step energies: r²SCAN+rVV10 was within 20% on Cu, Ag, Pt and Pb, but far off on TiN(111) and Nb(110). Its dipoles were 28% and 76% under two measured ones."}, {"for": ["fcc Co"], "about": "Single points in VASP on PBEsol's structures, each stretched to the method's own bulk lattice, at 0 K and with no reconstruction. The slabs are about 18 Å thick, with 0.3 eV of smearing. The method missed our check against 13 measured step energies: r²SCAN+rVV10 was within 20% on Cu, Ag, Pt and Pb, but far off on TiN(111) and Nb(110). Its dipoles were 28% and 76% under two measured ones. For cobalt, r²SCAN+rVV10 may be unreliable. Unlike PBEsol, RPBE and the LDA, it puts the fcc crystal below the hcp one in our runs, and its energies of steps on fcc Co(100) are 53 to 71% above PBEsol's."}], "members": [{"member": "Al", "r²SCAN+rVV10": -0.055, "PBEsol": -0.044, "RPBE": -0.055, "LDA": -0.044}, {"member": "Cu", "r²SCAN+rVV10": 0.125, "PBEsol": 0.118, "RPBE": 0.105, "LDA": 0.114}, {"member": "Ir", "r²SCAN+rVV10": 0.119, "PBEsol": 0.118, "RPBE": 0.114, "LDA": 0.112}, {"member": "Ni", "PBEsol": 0.127, "RPBE": 0.115, "LDA": 0.121}, {"member": "Pt", "r²SCAN+rVV10": 0.072, "PBEsol": 0.072, "RPBE": 0.065, "LDA": 0.07}, {"member": "Rh", "PBEsol": 0.142, "RPBE": 0.136, "LDA": 0.136}, {"member": "fcc Co", "r²SCAN+rVV10": 0.2, "PBEsol": 0.201, "RPBE": 0.19, "LDA": 0.188}], "agreement": {"margin": 0.02, "all methods": {"on_each_member's_sign": {"agree": 7, "disagree": 0}, "on_each_pair's_order": {"agree": 17, "disagree": 0, "too_close_to_tell": 4}}, "RPBE against PBEsol": {"on_each_member's_sign": {"agree": 7, "disagree": 0}, "on_each_pair's_order": {"agree": 17, "disagree": 0, "too_close_to_tell": 4}, "mean_difference": -0.00914, "mean_absolute_difference_as_percent_of_the_mean_size": 7.8, "mean_absolute_difference_in_changes_between_members_as_percent_of_their_mean_size": 4.9}, "LDA against PBEsol": {"on_each_member's_sign": {"agree": 7, "disagree": 0}, "on_each_pair's_order": {"agree": 17, "disagree": 0, "too_close_to_tell": 4}, "mean_difference": -0.00529, "mean_absolute_difference_as_percent_of_the_mean_size": 4.5, "mean_absolute_difference_in_changes_between_members_as_percent_of_their_mean_size": 5.5}, "r²SCAN+rVV10 against PBEsol": {"on_each_member's_sign": {"agree": 5, "disagree": 0}, "on_each_pair's_order": {"agree": 9, "disagree": 0, "too_close_to_tell": 1}, "mean_difference": -0.0008, "mean_absolute_difference_as_percent_of_the_mean_size": 3.6, "mean_absolute_difference_in_changes_between_members_as_percent_of_their_mean_size": 7.1}}}]}